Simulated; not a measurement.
{"film": "Al3Ta", "face": "Al₃Ta(110)", "precursor": "Ta(CH3)3Cl2", "co_reactants": ["Al(CH3CH(CH2)CH3)3"], "abbreviations": {"CH3CH(CH2)CH3": "isobutyl, C4H9"}, "about": "A calculated cycle of thermal atomic layer deposition (ALD), in growth on one face of the film itself, so it says nothing of nucleation on another material. Its values are calculated, and use a measurement only where they say so. The precursor and the process may never have been tried, and volatility wasn't calculated. * marks an adsorbed species, (g) a gas and (s) a solid. Formulas show which atoms are joined, and no multiple bonds.", "caveat": "In rev-vdW-DF2's tests of this slab with Cl, CO and an adatom, a finer k-mesh than the energies' moved an energy of adsorption by up to 0.01 eV (0.7%), a wider cell (where the site was the same) by 0.01 eV (0.6%), and more held layers by 0.04 eV (2.3%), where the percentages are of those energies' mean size.", "series": ["Thermal ALD on Al₃Ta(110) with Al(CH3CH(CH2)CH3)3, in which the metal's precursor changes", "Thermal ALD on Al₃Ta(110) from Ta(CH3)3Cl2, in which the co-reactant changes", "Thermal ALD from Ta(CH3)3Cl2 and Al(CH3CH(CH2)CH3)3, in which the film or its face changes"], "conditions": "Ta(CH3)3Cl2 at 10 Pa for 2 s, then Al(CH3CH(CH2)CH3)3 at 100 Pa for 10 s, each followed by 5 s in vacuum.", "method": {"slab": "The slab was cut from the crystal at rev-vdW-DF2's lattice (a = 3.846, c = 8.550 Å), and is 8.1 Å thick, with its lowest 57% of atoms held and Al outermost. In rev-vdW-DF2 it had the lowest surface energy of 23 endings of 9 low-index faces that aren't polar, each in its smallest cell, at chemical potentials midway between those of the film's equilibria with its two neighbouring solids.", "dft": "Plane-wave PAW DFT in our DFT code. Each adsorbed fragment and each step was calculated alone on a slab about 11 to 14 Å wide. Learned potentials proposed poses and paths, and rev-vdW-DF2 gave the structures and the adsorbates' harmonic vibrations. r²SCAN+rVV10, optB88-vdW and RPBE are single points on those. optB88-vdW is close kin to rev-vdW-DF2, so their agreement shows little. RPBE has no dispersion, and can leave a molecule unbound on those structures, which acts as a false barrier to its landing, so its kinetics means little for bulky precursors.", "network": "The steps were listed by rule: the loss of each ligand, the scissions of small fragments, chosen transfers of H and of ligands, and the ways to volatile products. A step outside that list may be faster. A metal complex or silane that any of our cycles doses is taken only in the pose in which it lands, even where a step makes it on the face. Some have a form that is lower by 0.2 to about 2 eV, so such a step can be far too slow. A larger ligand breaks down only by the one or two routes that a rough search with the learned potential PET-MAD found easiest, and takes H in one order. That choice matters: for one Ru precursor, adding other cycles' carbon fragments cut the growth 7 to 600 times, and the precursor's own deposition thousands of times. The co-reactant by itself runs on all this cycle's steps, which depend on the precursor's ligands, so its own deposit, and whether growth counts as self-limited, can differ greatly between cycles on one face.", "rates": "Harmonic transition-state theory, on the adsorbates' own modes less a saddle's lowest, with those under 50 cm⁻¹ raised to that, and ideal gases with their full entropy. There's no tunnelling, and equivalent paths count once. Diffusion and a molecule's landing in its adsorbed state are assumed to have no barrier. An atom joins or leaves a solid, with no barrier, as a bare adatom. On a flat face a lone one usually lies well above the solid, so the last ligand may leave more easily at a real step or island. A metal atom can also do so with one of the face's O, as at a kink, and in a further run with one halogen. Either can give etching, which may or may not be real. Where DFT's layers of a compound film's own elements, or of Al or Zn, gather into islands, atoms also pass straight between those and the solids, which can speed etching as well as growth, though a step's values are a lone adatom's. Other atoms first have to leave theirs.", "simulation": "Our own mean-field rate equations, with 15 sites a nm² and nothing fitted to measurements, ran from the clean face for up to 100 cycles. Residues can go on building up for thousands, so even a growth that isn't marked as still changing may later fall, or stop. By-products never return, one with a metal, Si or B but no C or H leaves no faster than its vapour pressure in that functional allows (where it isn't also a reactant, and the calculated solids and 100 Pa of O2 can make it up; RPBE's is often many powers of ten above the others', and can give false etching), and the face keeps its structure. In a cycle, residues stay on top and block the face, and a solid that their chemical potentials favour is only noted. The precursor was also run by itself, on the steps that all its cycles on this face share, and once more with its metal's carbides, nitrides, oxides and phosphides free to grow and one atomic layer of the film within reach. Any carbon of its own can also become graphite, with no barrier, in a third such run, and in no other. In those three its own O, and its N except on a nitride, are crowded as its other fragments are. No other solid has a surface of its own, so the model can miss the growth of an oxide that ends a real window. The cycles ended sooner only where they repeated exactly, or were very slow to integrate. Any others are marked as still changing if their deposit varied by over 5% plus 0.005 atoms a nm² in the last 30, unless they swing. A swing's mean can depend on the time steps. The metal and each calculated compound of the film's two elements can grow, with no barrier to nucleation or to mixing, though a bare metal atom reaches a compound only through its pure solid, and one atomic layer of the earlier film can react in each cycle, or in the whole of a reactant's run by itself. Many windows rest on that depth. Bare foreign adatoms that are under 1e-20 a site name no solid, unless the face also holds islands of them, or bare carbon chains.", "crowding": "A fragment's binding weakens as in DFT's layers of it, or of one with the same two or more atoms other than H, and steeply beyond the densest, which a small cell can make too sharp for a large ligand. Any other, and NH3, is raised by the layer's spreading pressure times its van der Waals footprint, and if it's volatile by at most its binding. Any attraction in DFT's layers is left out, unless single atoms gather into islands. A gas with a calculated vapour pressure counts as volatile above 1e-4 Pa, a sharp switch that can itself start or stop the growth. Only this cycle's own layers lend their curves, so another cycle on this face may crowd the same fragment differently. A molecule that may lie on top of the layer takes almost no room, so one that evaporates slowly can pile up past a layer. A metal complex's saddle is raised as its reactants are, and any other by the mean of its two sides. There are no hydrogen bonds between unlike species, so NH3 and H2O are hindered too much. In 5678 of our rev-vdW-DF2 calculations of a fragment or a saddle in a layer of another, made after this rule was chosen, the mean rise was 0.52 eV, and 0.80 eV by this rule, whose mean error was 0.50 eV (77% of the rises' mean size). 40% of those layers were of O, CO, Cl or F, and 75% on pure metals. A full layer can jam, since a step's products need their whole size in it, which can give a false lack of growth. Growth can be very sensitive to those sizes: making one residue 7% smaller cut one cycle's a hundredfold, and giving fragments that differ only in H their own sizes, in place of one, moved some onsets by over 200 K, in several functionals alike. The model also assumes that H crowds only H, that bare metal atoms crowd only each other, that a co-reactant's own O, N, halogen, Si, B, Al or Zn species crowd only each other (but for O beside a halide or oxide precursor), and that all the rest crowd each other. In DFT's layers those groups do crowd each other. The assumption stands in for a real layer's defects and for reactions on top of it, so the groups' amounts can add up to more than a real face holds. One further run has a single group. Where a layer was calculated in two cells, and its lone fragment binds more strongly in the wider one than in the narrower, that gain is left out, as is any smaller repulsion."}, "checks_against_measurements": ["This model missed our pass mark against published processes (70% of each outcome right, and temperatures within 50 K, better than guessing their median and 75% in order). So did an earlier version, whose cases guided its changes. It ran at its own doses, on flat faces, and is fitted to no case, but wasn't built blind to any. Growth counted, self-limited or not, at any temperature that the paper tried, unless one foreign solid stayed favoured. The figures are rev-vdW-DF2's. Its new cases are too few for a pass. Of 6 processes that grew the metal, it grew it in 3, but all of those are just old cases with one more dose. In 6 that grew an oxide or a nitride, it grew no metal, but nothing else either. Many of the published ones are only upper bounds, and one is disputed. On the old cases, which are no test of the changes, it grew the metal in 19 of the 24 that did (RPBE in 4, and rev-vdW-DF2 in 2 if every adsorbate crowds every other), and wrongly in 3 of the 11 that didn't. It was off by 78 K (16%; +58 K) in 18 lowest reported temperatures of growth, against 47 K for guessing, and by 267 K (50%; +255 K) in 8 of decomposition, or 126 K (24%; +37 K) with graphite, against 86 K. Temperatures outside 50 to 650 °C count as those ends, and without graphite 9 of the 15 precursors didn't decompose below 650 °C. Most of the processes that grew the metal burn the ligands of Ru, Rh or Ir, and none confirms the model's growth from a chloride, or of a silicide or an aluminide.", "Against the tabulated enthalpies of 26 whole reactions of 12 precursors (halides, carbonyls and RuO₄), for each molecule of precursor, the mean absolute error was 1.57 eV (47% of the mean size) in rev-vdW-DF2, 1.59 (47%) in r²SCAN+rVV10, 1.94 (57%) in optB88-vdW and 1.76 (52%) in RPBE. Every one was too far uphill in every method, so the methods' spread doesn't show this error. VASP repeated three of them in all but RPBE, and was a further 0.05 to 0.36 eV uphill (2% to 13% of the error). In rev-vdW-DF2, 93 differences between them of over 0.3 eV (5.1 on average) were 15% off, and 95% had the right sign. So rev-vdW-DF2 missed our pass mark (0.5 eV and 15%). For 3 that burn two precursors' ligands, the mean absolute error was 5.53 eV (8.9% of the mean size) in rev-vdW-DF2, 4.46 (7.1%) in r²SCAN+rVV10, 5.67 (9.1%) in optB88-vdW and 4.88 (7.8%) in RPBE. So rev-vdW-DF2 missed our pass mark (the same).", "Against 15 barriers of small molecules on Ru, Rh, Ir and NiAl, derived from measurements (three are those of functionals that match molecular beams, one of them RPBE), the mean absolute error was 0.41 eV (46% of the mean size) in rev-vdW-DF2, 0.50 (55%) in r²SCAN+rVV10, 0.35 (39%) in optB88-vdW and 0.16 (18%) in RPBE. On average rev-vdW-DF2 put the 7 from the gas 0.56 eV (77%) too low, the 5 splittings on the surface 0.29 eV (31%) too low and the 3 recombinations 0.28 eV (22%) too high. In rev-vdW-DF2, 29 differences between them of over 0.2 eV (0.87 on average) were 58% off, and 86% had the right sign. So rev-vdW-DF2 missed our pass mark (0.2 eV and 25%, with differences under 50% off and 85% right in sign). RPBE met it. Trends between faces are barely tested. No measured case had a halogen, a precursor or a large ligand, or was on Mo or a silicide.", "Against 9 binding energies of H, O and small molecules on Ru, Rh and Ir, derived from measurements, the mean absolute error was 0.33 eV (29% of the mean size) in rev-vdW-DF2, 0.49 (43%) in r²SCAN+rVV10, 0.33 (29%) in optB88-vdW and 0.29 (25%) in RPBE. In rev-vdW-DF2, all of them were too strong. RPBE's error is mostly that of NH₃ and two alkanes, which it binds too weakly or not at all. In rev-vdW-DF2, 7 differences between them of over 0.2 eV (0.61 on average) were 25% off, and 100% had the right sign. So rev-vdW-DF2 missed our pass mark (0.2 eV and 25%, with differences under 50% off and 85% right in sign). Trends between faces are barely tested. No measured case had a halogen, a precursor or a large ligand, or was on Mo or a compound."], "this_network": {"fragments": 71, "steps": {"with a saddle": 98, "with no saddle on their lowest proposed path": 4, "with an estimated top": 6, "dropped, since a fragment of theirs falls apart by itself": 1}, "layers": 12}, "how_steps_are_given": "All are for the bare face, and count from reactants that lie apart, so crowding changes them. A rate is the constant times each reactant's coverage, and a landing's is for one site at its dose's pressure. The lists of fastest steps rank only scissions, chosen transfers and desorption, and not additions or most other reverse steps, which may be faster.", "cycle": {"simulation": "rev-vdW-DF2's at 75 °C", "outcome": "growth; the co-reactant by itself, from the clean face, goes on depositing its own metal", "its last cycle's balance for each Ta atom, to two figures, without traces but with side reactions, which an endless supply of gas can make huge": "7.2 Al(CH3CH(CH2)CH3)3(g) + Ta(CH3)3Cl2(g) → 0.69 Al3Ta(s) + 0.15 Ta2Al(s) + 3 Al(CH3CH(CH2)CH3)2(CH3)(g) + 2 Al(CH3CH(CH2)CH3)2Cl(g) + 12 CH3C(CH2)CH3(g) + 5.8 H2(g)", "route": "One closed route along that cycle's net flows, for one unit of Al3Ta. Others run beside it, so its net reaction needn't be the balance.", "net": {"reaction": "8 Al(CH3CH(CH2)CH3)3(g) + Ta(CH3)3Cl2(g) → Al3Ta(s) + 3 Al(CH3CH(CH2)CH3)2(CH3)(g) + 2 Al(CH3CH(CH2)CH3)2Cl(g) + 14 CH3C(CH2)CH3(g) + 7 H2(g)", "electronic energy, and free energy at 200, 300 and 400 °C with each gas at 1 bar, in eV": {"rev-vdW-DF2": [7.21, -7.01, -9.55, -12.09], "r²SCAN+rVV10": [8.42, -5.8, -8.33, -10.88], "optB88-vdW": [7.82, -6.39, -8.93, -11.47], "RPBE": [3.81, -10.41, -12.94, -15.49]}, "by_other_methods": {"about": "Enthalpy at 298 K, partly from measurement. The gases and the solid's free atoms are in each method, in Gaussians, with rev-vdW-DF2's vibrations. The atoms condense by their elements' measured enthalpies of sublimation (CRC Handbook, 2000), and a compound forms from its elements in rev-vdW-DF2. It has no spin–orbit coupling, whose lowering of a heavy atom would put deposition further downhill. No rate or simulation uses it. Against the tabulated enthalpies of 12 reductions of gaseous halides and oxides by H₂, the mean absolute error was 0.46 eV (20% of the mean size) in ωB97M-V, 0.55 (23%) in ωB97M(2) and 0.35 (15%) in CCSD(T). So ωB97M-V missed our pass mark (0.5 eV and 15%). On the 26 reactions by which the slabs' methods were checked, the mean absolute error was 0.72 eV (21% of the mean size) in ωB97M-V, 0.85 (25%) in ωB97M(2) and 0.32 (9.4%) in CCSD(T). On the 3 that burn ligands, the mean absolute error was 1.68 eV (2.7% of the mean size) in ωB97M-V, 1.68 (2.7%) in ωB97M(2) and 0.32 (2.1%) in CCSD(T) (on the 1 that gave a value). No scored case had Rh or Ir.", "enthalpy_at_25_°C_eV": {"CCSD(T)": 5.97, "ωB97M-V": 6.64, "ωB97M(2)": 6.88}}}, "doses": [{"dose": "Ta(CH3)3Cl2", "sum": "Ta(CH3)3Cl2(g) + TaCl2* → Ta(CH3)2Cl2* + Ta(CH3)Cl2*", "steps": [{"step": "Ta(CH3)3Cl2(g) → Ta(CH3)3Cl2*", "rev-vdW-DF2": [-0.57, 0.0, 3.7, 3.6, 3.6], "r²SCAN+rVV10": [-0.56, 0.0, 3.7, 3.6, 3.6], "optB88-vdW": [-0.66, 0.0, 3.7, 3.6, 3.6], "RPBE": [0.19, 0.19, -2.6, -2.1, -1.6]}, {"step": "Ta(CH3)3Cl2* → Ta(CH3)3Cl* + Cl*", "rev-vdW-DF2": [-1.81, 0.26, 9.2, 9.7, 10.0], "r²SCAN+rVV10": [-1.84, 0.36, 8.2, 8.8, 9.3], "optB88-vdW": [-1.64, 0.23, 9.5, 9.9, 10.2], "RPBE": [-1.04, 0.6, 5.6, 6.7, 7.4], "bonds_at_the_saddle": "Ta–Cl 3.30 Å", "log10_prefactor": 12.0}, {"step": "Ta(CH3)3Cl* → Ta(CH3)2Cl* + CH3*", "rev-vdW-DF2": [0.2, 0.64, 7.2, 8.3, 9.2], "r²SCAN+rVV10": [0.29, 0.72, 6.3, 7.7, 8.6], "optB88-vdW": [0.14, 0.57, 7.9, 8.9, 9.7], "RPBE": [-0.01, 0.52, 8.4, 9.4, 10.1], "bonds_at_the_saddle": "Ta–C 3.41 Å", "log10_prefactor": 14.0}, {"step": "Ta(CH3)2Cl* + Cl* → Ta(CH3)2Cl2*", "rev-vdW-DF2": [-0.26, 0.27, 9.2, 9.7, 10.1], "r²SCAN+rVV10": [0.26, 9.3, 9.8, 10.1], "optB88-vdW": [-0.25, 0.26, 9.3, 9.8, 10.2], "RPBE": [-0.13, 0.33, 8.6, 9.2, 9.6], "bonds_at_the_saddle": "Ta–Cl 3.44 Å", "log10_prefactor": 12.1}, {"step": "TaCl2* + CH3* → Ta(CH3)Cl2*", "rev-vdW-DF2": [-0.19, 7.1, 7.9, 8.5], "r²SCAN+rVV10": [-0.34, 0.34, 8.1, 8.7, 9.1], "optB88-vdW": [-0.12, 0.46, 6.8, 7.6, 8.2], "RPBE": [0.09, 0.56, 5.8, 6.8, 7.5], "bonds_at_the_saddle": "Ta–C 3.99 Å", "log10_prefactor": 11.7}]}, {"dose": "Al(CH3CH(CH2)CH3)3", "sum": "8 Al(CH3CH(CH2)CH3)3(g) + Ta(CH3)2Cl2* + Ta(CH3)Cl2* → Al3Ta(s) + 3 Al(CH3CH(CH2)CH3)2(CH3)(g) + 2 Al(CH3CH(CH2)CH3)2Cl(g) + TaCl2* + 14 CH3C(CH2)CH3(g) + 7 H2(g)", "steps": [{"step": "Al(CH3CH(CH2)CH3)3(g) → Al(CH3CH(CH2)CH3)3*", "times": "8", "rev-vdW-DF2": [-1.21, 0.0, 4.8, 4.7, 4.7], "r²SCAN+rVV10": [-1.31, 0.0, 4.8, 4.7, 4.7], "optB88-vdW": [-1.28, 0.0, 4.8, 4.7, 4.7], "RPBE": [0.48, 0.48, -7.2, -6.1, -5.3]}, {"step": "Al(CH3CH(CH2)CH3)3* → Al(CH3CH(CH2)CH3)2* + CH3CH(CH2)CH3*", "times": "8", "rev-vdW-DF2": [-0.28, 0.03, 12.2, 12.3, 12.3], "r²SCAN+rVV10": [-0.19, 0.04, 12.1, 12.2, 12.2], "optB88-vdW": [-0.27, 0.03, 12.2, 12.2, 12.3], "RPBE": [-0.38, 0.04, 12.1, 12.1, 12.2], "bonds_at_the_saddle": "Al–C 2.57 Å", "log10_prefactor": 12.5}, {"step": "Al(CH3CH(CH2)CH3)2* → Al(CH3CH(CH2)CH3)* + CH3CH(CH2)CH3*", "times": "3", "note": "Its top isn't a converged saddle, but is held where a learned potential's was.", "rev-vdW-DF2": [0.21, 0.22, 9.9, 10.4, 10.7], "r²SCAN+rVV10": [0.28, 0.28, 9.9, 10.3, 10.6], "optB88-vdW": [0.22, 0.22, 9.9, 10.4, 10.7], "RPBE": [-0.09, 0.0, 13.0, 13.0, 12.9], "log10_prefactor": 12.3}, {"step": "Al(CH3CH(CH2)CH3)* → Al* + CH3CH(CH2)CH3*", "times": "3", "rev-vdW-DF2": [-0.05, 0.61, 6.3, 7.4, 8.2], "r²SCAN+rVV10": [0.07, 0.7, 5.4, 6.6, 7.5], "optB88-vdW": [-0.08, 0.63, 6.1, 7.3, 8.1], "RPBE": [-0.05, 0.59, 6.5, 7.6, 8.4], "bonds_at_the_saddle": "Al–C 2.15 Å", "log10_prefactor": 12.8}, {"step": "Ta(CH3)2Cl2* → Ta(CH3)Cl2* + CH3*", "rev-vdW-DF2": [0.15, 0.58, 7.2, 8.3, 9.0], "r²SCAN+rVV10": [0.24, 0.66, 6.2, 7.5, 8.3], "optB88-vdW": [0.1, 0.53, 7.6, 8.6, 9.3], "RPBE": [-0.06, 0.5, 7.9, 8.9, 9.5], "bonds_at_the_saddle": "Ta–C 3.27 Å", "log10_prefactor": 13.3}, {"step": "CH3CH(CH2)CH3* → CH3C(CH2)CH3* + H*", "times": "14", "rev-vdW-DF2": [0.73, 0.95, 4.2, 5.8, 6.9], "r²SCAN+rVV10": [0.74, 1.0, 3.7, 5.4, 6.6], "optB88-vdW": [0.73, 0.94, 4.3, 5.9, 7.0], "RPBE": [0.8, 1.02, 3.5, 5.2, 6.4], "bonds_at_the_saddle": "C–H 2.03 Å", "log10_prefactor": 14.2}, {"step": "CH3C(CH2)CH3* → CH3C(CH2)CH3(g)", "times": "14", "rev-vdW-DF2": [0.55, 0.55, 10.7, 11.5, 12.1], "r²SCAN+rVV10": [0.59, 0.59, 10.3, 11.2, 11.8], "optB88-vdW": [0.6, 0.6, 10.1, 11.1, 11.7], "RPBE": [-0.1, 0.0, 13.0, 13.1, 13.1], "log10_prefactor": 16.4}, {"step": "Ta(CH3)Cl2* → Ta(CH3)Cl* + Cl*", "rev-vdW-DF2": [0.23, 0.51, 8.0, 8.9, 9.6], "r²SCAN+rVV10": [0.33, 0.58, 7.2, 8.3, 9.0], "optB88-vdW": [0.18, 0.48, 8.3, 9.2, 9.8], "RPBE": [-0.02, 0.4, 9.2, 9.9, 10.4], "bonds_at_the_saddle": "Ta–Cl 4.10 Å", "log10_prefactor": 13.4}, {"step": "Ta(CH3)Cl2* → TaCl2* + CH3*", "rev-vdW-DF2": [0.19, 7.0, 8.2, 9.0], "r²SCAN+rVV10": [0.34, 0.68, 6.3, 7.6, 8.5], "optB88-vdW": [0.12, 0.59, 7.4, 8.5, 9.2], "RPBE": [-0.09, 0.47, 8.6, 9.5, 10.1], "bonds_at_the_saddle": "Ta–C 3.99 Å", "log10_prefactor": 13.6}, {"step": "Ta(CH3)Cl* → TaCl* + CH3*", "rev-vdW-DF2": [0.38, 0.78, 4.2, 5.6, 6.7], "r²SCAN+rVV10": [0.38, 0.81, 3.9, 5.4, 6.5], "optB88-vdW": [0.32, 0.75, 4.5, 5.9, 6.9], "RPBE": [0.17, 0.77, 4.4, 5.8, 6.8], "bonds_at_the_saddle": "Ta–C 3.33 Å", "log10_prefactor": 12.5}, {"step": "Al(CH3CH(CH2)CH3)2* + CH3* → Al(CH3CH(CH2)CH3)2(CH3)*", "times": "3", "rev-vdW-DF2": [-0.2, 8.0, 8.6, 9.0], "r²SCAN+rVV10": [-0.34, 0.17, 9.5, 9.8, 10.0], "optB88-vdW": [-0.16, 0.37, 7.3, 8.0, 8.5], "RPBE": [-0.04, 0.37, 7.3, 8.0, 8.5], "bonds_at_the_saddle": "Al–C 3.63 Å", "log10_prefactor": 11.3}, {"step": "Al(CH3CH(CH2)CH3)2(CH3)* → Al(CH3CH(CH2)CH3)2(CH3)(g)", "times": "3", "rev-vdW-DF2": [1.51, 1.51, 4.3, 6.9, 8.8], "r²SCAN+rVV10": [1.67, 1.67, 2.6, 5.6, 7.6], "optB88-vdW": [1.52, 1.52, 4.2, 6.9, 8.7], "RPBE": [-0.05, 0.0, 13.0, 13.1, 13.1], "log10_prefactor": 20.2}, {"step": "TaCl* → Ta* + Cl*", "rev-vdW-DF2": [0.77, 0.92, 2.5, 4.3, 5.5], "r²SCAN+rVV10": [1.04, 1.19, -0.3, 1.9, 3.5], "optB88-vdW": [0.77, 0.91, 2.7, 4.4, 5.6], "RPBE": [0.9, 1.05, 1.2, 3.1, 4.5], "bonds_at_the_saddle": "Ta–Cl 4.01 Å", "log10_prefactor": 12.4}, {"step": "Al(CH3CH(CH2)CH3)2* + Cl* → Al(CH3CH(CH2)CH3)2Cl*", "times": "2", "rev-vdW-DF2": [-0.37, 0.02, 11.6, 11.6, 11.7], "r²SCAN+rVV10": [-0.46, 0.0, 12.2, 12.1, 12.1], "optB88-vdW": [-0.36, 0.01, 11.6, 11.7, 11.7], "RPBE": [-0.28, 0.04, 11.4, 11.4, 11.5], "bonds_at_the_saddle": "Al–Cl 3.85 Å", "log10_prefactor": 11.8}, {"step": "Al(CH3CH(CH2)CH3)2Cl* → Al(CH3CH(CH2)CH3)2Cl(g)", "times": "2", "rev-vdW-DF2": [1.76, 1.76, 0.5, 3.7, 5.8], "r²SCAN+rVV10": [1.89, 1.89, -0.9, 2.5, 4.9], "optB88-vdW": [1.78, 1.78, 0.3, 3.5, 5.7], "RPBE": [0.24, 0.24, 13.0, 13.1, 13.1], "log10_prefactor": 19.1}, {"step": "2 H* → H2*", "times": "7", "rev-vdW-DF2": [-0.18, 0.82, 4.8, 6.3, 7.4], "r²SCAN+rVV10": [-0.15, 0.85, 4.4, 6.0, 7.1], "optB88-vdW": [-0.17, 0.86, 4.4, 5.9, 7.1], "RPBE": [-0.28, 0.8, 5.0, 6.5, 7.5], "bonds_at_the_saddle": "H–H 1.22 Å", "log10_prefactor": 13.5}, {"step": "H2* → H2(g)", "times": "7", "rev-vdW-DF2": [0.06, 0.06, 11.6, 11.5, 11.5], "r²SCAN+rVV10": [0.05, 0.05, 11.6, 11.5, 11.5], "optB88-vdW": [0.07, 0.07, 11.5, 11.4, 11.4], "RPBE": [-0.01, 0.0, 12.3, 12.1, 12.0], "log10_prefactor": 12.0}, {"step": "Ta* → Ta(s)", "reaction_energy_eV": {"rev-vdW-DF2": -2.2, "r²SCAN+rVV10": -2.41, "optB88-vdW": -2.14, "RPBE": -2.03}}, {"step": "1/3 Ta(s) + Al* → 1/3 Al3Ta(s)", "times": "3", "reaction_energy_eV": {"rev-vdW-DF2": -0.67, "r²SCAN+rVV10": -0.83, "optB88-vdW": -0.65, "RPBE": -0.67}}]}]}, "competing_reactions": {"fastest_steps_of_each_reactant_and_ligand": {"Ta(CH3)3Cl2*": [{"step": "Al(CH3CH(CH2)CH3)2* + Ta(CH3)3Cl2* → Al(CH3CH(CH2)CH3)2Cl* + Ta(CH3)3Cl*", "note": "In DFT further bonds parted beyond its top.", "rev-vdW-DF2": [-2.19, 0.0, 13.0, 13.1, 13.1], "r²SCAN+rVV10": [-2.3, 0.0, 13.0, 13.1, 13.1], "optB88-vdW": [-2.0, 0.0, 13.0, 13.1, 13.1], "RPBE": [-1.32, 0.32, 5.8, 6.4, 6.8], "bonds_at_the_saddle": "Ta–Cl 2.79 Å, Al–Cl 3.07 Å", "log10_prefactor": 13.1}, {"step": "Al(CH3CH(CH2)CH3)3* + Ta(CH3)3Cl2* → Al(CH3CH(CH2)CH3)3Cl* + Ta(CH3)3Cl*", "rev-vdW-DF2": [-1.96, 0.0, 13.0, 13.1, 13.0], "r²SCAN+rVV10": [-1.93, 0.0, 12.8, 12.4, 12.1], "optB88-vdW": [-1.93, 0.0, 13.0, 13.1, 13.1], "RPBE": [-1.37, 0.46, 5.3, 6.2, 6.8], "bonds_at_the_saddle": "Ta–Cl 3.07 Å, Al–Cl 3.81 Å", "log10_prefactor": 13.1}, {"step": "Ta(CH3)3Cl2* → Ta(CH3)3Cl2(g)", "rev-vdW-DF2": [0.57, 0.57, 11.2, 12.1, 12.7], "r²SCAN+rVV10": [0.56, 0.56, 11.2, 12.1, 12.7], "optB88-vdW": [0.66, 0.66, 10.2, 11.2, 12.0], "RPBE": [-0.19, 0.0, 13.0, 13.1, 13.1], "log10_prefactor": 17.1}], "Al(CH3CH(CH2)CH3)3*": [{"step": "Al(CH3CH(CH2)CH3)3* + Ta(CH3)3Cl2* → Al(CH3CH(CH2)CH3)3Cl* + Ta(CH3)3Cl*", "values": "as above"}, {"step": "Al(CH3CH(CH2)CH3)3* → Al(CH3CH(CH2)CH3)2* + CH3CH(CH2)CH3*", "values": "as above"}, {"step": "Al(CH3CH(CH2)CH3)3* → Al(CH3CH(CH2)CH3)3(g)", "rev-vdW-DF2": [1.21, 1.21, 6.9, 9.0, 10.5], "r²SCAN+rVV10": [1.31, 1.31, 5.9, 8.1, 9.7], "optB88-vdW": [1.28, 1.28, 6.2, 8.4, 9.9], "RPBE": [-0.48, 0.0, 13.0, 13.1, 13.1], "log10_prefactor": 19.6}], "CH3*": [{"step": "CH3* → CH2* + H*", "rev-vdW-DF2": [0.58, 1.52, -2.6, 0.0, 1.8], "r²SCAN+rVV10": [1.48, -2.1, 0.3, 2.1], "optB88-vdW": [0.56, 1.65, -4.0, -1.2, 0.8], "RPBE": [0.72, 1.81, -5.6, -2.6, -0.4], "bonds_at_the_saddle": "C–H 1.67 Å", "log10_prefactor": 13.3}, {"step": "CH3* → CH3(g)", "rev-vdW-DF2": [2.13, 2.13, -6.2, -2.5, 0.1], "r²SCAN+rVV10": [1.94, 1.94, -4.2, -0.8, 1.5], "optB88-vdW": [2.14, 2.14, -6.3, -2.6, 0.0], "RPBE": [1.8, 1.8, -2.7, 0.4, 2.6], "log10_prefactor": 16.2}], "CH3CH(CH2)CH3*": [{"step": "CH3CH(CH2)CH3* → CH3C(CH2)CH3* + H*", "values": "as above"}]}, "the_precursor_alone": {"about": "One dose and purge of the precursor on the clean face at 400 °C, in rev-vdW-DF2's simulation.", "gases_given_off_less_taken_up_per_nm2": {"H2(g)": 13, "C2H4(g)": 13, "Ta(CH3)3Cl2(g)": -11, "AlCl3(g)": 5.7, "CH3(g)": 2.6, "CH4(g)": 1.9, "HCl(g)": 1.8}, "left_on_each_nm2": {"Cl*": 1.6, "AlCl3*": 0.083}, "one_of_its_routes": "7/15 Al3Ta(s) + Ta(CH3)3Cl2(g) → 11/15 Ta2Al(s) + 2/3 AlCl3(g) + 3 CH3(g)", "steps": [{"step": "Ta(CH3)3Cl2(g) → Ta(CH3)3Cl2*", "values": "as above"}, {"step": "Ta(CH3)3Cl2* → Ta(CH3)3Cl* + Cl*", "values": "as above"}, {"step": "Ta(CH3)3Cl* → Ta(CH3)2Cl* + CH3*", "values": "as above"}, {"step": "Ta(CH3)2Cl* → Ta(CH3)Cl* + CH3*", "rev-vdW-DF2": [0.11, 0.57, 7.6, 8.7, 9.4], "r²SCAN+rVV10": [0.26, 0.63, 7.0, 8.2, 9.0], "optB88-vdW": [0.03, 0.52, 8.1, 9.1, 9.8], "RPBE": [-0.2, 0.39, 9.5, 10.2, 10.8], "bonds_at_the_saddle": "Ta–C 3.98 Å", "log10_prefactor": 13.7}, {"step": "CH3* → CH3(g)", "times": "3", "values": "as above"}, {"step": "Ta(CH3)Cl* + Cl* → Ta(CH3)Cl2*", "rev-vdW-DF2": [-0.23, 0.28, 9.2, 9.7, 10.1], "r²SCAN+rVV10": [-0.33, 0.25, 9.5, 10.0, 10.3], "optB88-vdW": [-0.18, 0.3, 9.0, 9.6, 10.0], "RPBE": [0.02, 0.41, 7.8, 8.6, 9.1], "bonds_at_the_saddle": "Ta–Cl 4.10 Å", "log10_prefactor": 12.2}, {"step": "Ta(CH3)Cl2* → TaCl2* + CH3*", "values": "as above"}, {"step": "TaCl2* → TaCl* + Cl*", "rev-vdW-DF2": [0.41, 0.68, 5.2, 6.4, 7.3], "r²SCAN+rVV10": [0.37, 0.75, 4.4, 5.8, 6.8], "optB88-vdW": [0.38, 0.64, 5.5, 6.7, 7.5], "RPBE": [0.24, 0.65, 5.5, 6.7, 7.5], "bonds_at_the_saddle": "Ta–Cl 3.67 Å", "log10_prefactor": 12.4}, {"step": "TaCl* → Ta* + Cl*", "values": "as above"}, {"step": "Ta* → Ta(s)", "values": "as above"}, {"step": "2/5 Al3Ta(s) → 1/5 Ta2Al(s) + Al*", "times": "7/6", "reaction_energy_eV": {"rev-vdW-DF2": 0.61, "r²SCAN+rVV10": 0.75, "optB88-vdW": 0.59, "RPBE": 0.6}}, {"step": "2 Ta(s) + Al* → Ta2Al(s)", "times": "1/2", "reaction_energy_eV": {"rev-vdW-DF2": -0.96, "r²SCAN+rVV10": -1.23, "optB88-vdW": -0.92, "RPBE": -1.01}}, {"step": "Al* + Cl* → AlCl*", "times": "2/3", "rev-vdW-DF2": [0.28, 8.1, 8.9, 9.4], "r²SCAN+rVV10": [0.22, 0.46, 7.7, 8.6, 9.2], "optB88-vdW": [0.26, 0.42, 8.1, 8.9, 9.5], "RPBE": [0.26, 0.37, 8.6, 9.3, 9.8], "bonds_at_the_saddle": "Al–Cl 2.26 Å", "log10_prefactor": 12.6}, {"step": "AlCl* + Cl* → AlCl2*", "times": "2/3", "rev-vdW-DF2": [-0.51, 0.0, 12.8, 12.7, 12.7], "r²SCAN+rVV10": [-0.61, 0.0, 13.0, 13.0, 13.0], "optB88-vdW": [-0.49, 0.0, 12.6, 12.6, 12.6], "RPBE": [-0.45, 0.02, 12.3, 12.4, 12.4], "bonds_at_the_saddle": "Al–Cl 3.12 Å", "log10_prefactor": 12.7}, {"step": "AlCl2* + Cl* → AlCl3*", "times": "2/3", "rev-vdW-DF2": [-0.48, 0.06, 11.8, 11.9, 12.0], "r²SCAN+rVV10": [-0.56, 0.07, 11.7, 11.8, 11.9], "optB88-vdW": [-0.5, 0.04, 12.0, 12.1, 12.2], "RPBE": [-0.39, 0.05, 11.9, 12.0, 12.1], "bonds_at_the_saddle": "Al–Cl 5.23 Å", "log10_prefactor": 12.4}, {"step": "AlCl3* → AlCl3(g)", "times": "2/3", "rev-vdW-DF2": [2.32, 2.32, -7.3, -3.2, -0.4], "r²SCAN+rVV10": [2.44, 2.44, -8.6, -4.3, -1.3], "optB88-vdW": [2.3, 2.3, -7.2, -3.1, -0.3], "RPBE": [1.45, 1.45, 1.9, 4.4, 6.1], "log10_prefactor": 17.1}]}, "by_thermodynamics": {"Ta(CH3)3Cl2": {"reaction": "10/13 Al3Ta(s) + Ta(CH3)3Cl2(g) → 0.4103 Al4C3(s) + 2/3 AlCl3(s) + 23/13 TaC(s) + 9/2 H2(g)", "electronic energy, and free energy at 200, 300 and 400 °C with each gas at 1 bar, in eV": {"rev-vdW-DF2": [-2.66, -4.83, -5.11, -5.41], "r²SCAN+rVV10": [-2.38, -4.56, -4.84, -5.14], "optB88-vdW": [-2.87, -5.04, -5.33, -5.62], "RPBE": [-0.5, -2.67, -2.96, -3.25]}}, "Al(CH3CH(CH2)CH3)3": {"reaction": "45/13 Al3Ta(s) + Al(CH3CH(CH2)CH3)3(g) → 37/13 Al4C3(s) + 45/13 TaC(s) + 27/2 H2(g)", "electronic energy, and free energy at 200, 300 and 400 °C with each gas at 1 bar, in eV": {"rev-vdW-DF2": [0.26, -9.43, -10.81, -12.23], "r²SCAN+rVV10": [0.75, -8.94, -10.32, -11.74], "optB88-vdW": [-1.05, -10.74, -12.12, -13.54], "RPBE": [4.49, -5.2, -6.59, -8.01]}}}, "decomposition_in_the_gas": {"method": "Single points in Gaussian bases in our DFT code, on PBE0-D3(BJ) structures, for the single steps that a search with the learned potential OrbMol-v2 found likeliest. Saddles have transition-state theory's rates, and bonds that break without one a ceiling, from rejoining at every collision. The rates are for 10 Pa of the vapour in 100 Pa of N2, and are forward ones alone, so less is lost where the products rejoin. Surfaces, chains and routes of several steps aren't counted, and can be far faster. Against 5 measured rates of silanes' and aluminium alkyls' eliminations at high pressure, the rates were off by a mean factor of 18.1 in ωB97M-V, 19.8 in PBE0-D3(BJ) and 86.0 in r²SCAN-D4. As free-energy barriers, in ωB97M-V, 8 differences between them of over 0.2 eV (0.68 on average) were 29% off, and 100% had the right sign. So ωB97M-V missed our pass mark (tenfold, with differences under 50% off and 85% right in sign). No transition metal's rate was checked, nor the slowing at low pressure. These rates aren't in the simulation.", "Ta(CH3)3Cl2": {"fastest_at_400_°C": "Ta(CH3)3Cl2 → Ta(CH2)(CH3)Cl2 + CH4", "doubts": ["The total lacks Ta(CH3)3Cl2 → Ta(CH3)Cl2 + C2H6, which has no rate but may be faster."], "log10 of the calculated channels' forward rate per second at 200, 300 and 400 °C": {"ωB97M-V": [-5.2, -1.8, 0.7], "PBE0-D3(BJ)": [-3.7, -0.6, 1.6], "r²SCAN-D4": [-3.6, -0.5, 1.7], "ωB97M(2)": [-4.0, -0.9, 1.4], "CCSD(T)": [-3.5, -0.4, 1.7]}}, "Al(CH3CH(CH2)CH3)3": {"fastest_at_400_°C": "Al(CH3CH(CH2)CH3)3 → AlH(CH3CH(CH2)CH3)2 + CH3C(CH2)CH3", "doubts": ["Some of these results are doubtful; see the notes after them."], "log10 of the calculated channels' forward rate per second at 200, 300 and 400 °C": {"ωB97M-V": [1.4, 3.6, 5.1], "PBE0-D3(BJ)": [2.2, 4.3, 5.7], "r²SCAN-D4": [3.6, 5.4, 6.4], "ωB97M(2)": [1.1, 3.3, 4.9], "CCSD(T)": [1.1, 3.3, 4.9]}, "notes_on_the_results": {"doubts": ["This molecule is one of the check's. At 140 °C and high pressure, ωB97M-V's rate for single molecules is 280 times too fast."]}}}}, "simulated_growth": {"about": "Simulated every 25 °C. Growth is the metal's atoms a nm² in the last cycle, and counts from 0.15. It's unlimited, as in chemical vapour deposition, if it's over 30 or if a dose of the precursor by itself still deposits over a quarter as much after 200 to 1,900 s of it, on the shared steps, which lack any traps or routes that this cycle's add. That deposit may then still be changing, by tenfold or more. What one reactant deposits otherwise is named at about that share, and etching is a net loss of the metal. Such rates assume an endless supply of gas. Self-limited growth needn't be saturated, since the cycle may clear the residues that stop a reactant by itself. A window is where growth is self-limited, the metal's share of the deposit is within 9 at.% of the film's, the precursor doesn't go on depositing with its residues, and no foreign solid is named. One is named only if it's favoured at the end of every dose (in unlimited growth, of the precursor's), among the elements and the incomplete set of compounds, nearly all binary, that were calculated. The face also has to hold over one atom a nm² of each of its foreign elements, even if only in whole ligands, so a solid may be favoured within a window too. Of several, the one that gains most for each of its atoms is named, though another may be more stable. All four functionals put every checked deposition from a halide, a carbonyl or RuO4 too far uphill, by about half of its enthalpy's mean size, so a lack of growth, or etching, may be false even where they agree.", "doubt": "Any metal from the precursor by itself grows at this compound face's rates, though it would soon cover the face, so such growth may be false. The precursor's carbon has no sink in the model's main runs, so any that stays shuts the face, and limits the growth by assumption. A lack of deposition by the precursor alone, or a window's upper end, is therefore no sign that it's stable. In the other limit, if its carbon can also become graphite with no barrier, which may be too easy, the precursor alone first goes on depositing at 350 °C in rev-vdW-DF2. Only bare C atoms and chains become graphite, so any other fragments can jam the face, and delay that by over 100 K. Whether the film grows up to 400 °C in rev-vdW-DF2 is reversed if a metal atom can join or leave the film with one halogen, as at a kink. In rev-vdW-DF2 at 275 to 400 °C a dose converts or removes nearly all of the main solid in the one layer within reach, so with a deeper reach it might go on. Near or below the simulated amounts of H*, DFT's layers rebuild the face or react, so their saturation is unsure, and a real face may go on reacting.", "rev-vdW-DF2": {"outcomes": {"50 °C": "no growth of Al3Ta; the co-reactant by itself, from the clean face, goes on depositing its own metal", "75 °C": "growth; the co-reactant by itself, from the clean face, goes on depositing its own metal", "100 °C": "growth, off the film's composition; the co-reactant by itself, from the clean face, goes on depositing its own metal", "125 to 175 °C": "the cycles deposit an excess of the co-reactant's metal, off the film's composition, with solid Al4C3 favoured; the co-reactant by itself, from the clean face, goes on depositing its own metal", "200 °C": "the cycles deposit an excess of the co-reactant's metal, off the film's composition, with solid C favoured; the co-reactant by itself, from the clean face, goes on depositing its own metal", "225 °C": "the cycles deposit an excess of the co-reactant's metal, off the film's composition, with solid Al4C3 favoured; the co-reactant by itself, from the clean face, goes on depositing its own metal", "250 °C": "the cycles deposit an excess of the co-reactant's metal, off the film's composition; the co-reactant by itself, from the clean face, goes on depositing its own metal", "275 to 450 °C": "the cycles deposit an excess of the co-reactant's metal, off the film's composition; a dose converts or removes nearly all of the main solid within reach, so the amounts may depend on that assumed depth; the co-reactant by itself, from the clean face, goes on depositing its own metal", "475 to 500 °C": "unlimited growth, off the film's composition, with solid TaC favoured; a dose converts or removes nearly all of the main solid within reach, so the amounts may depend on that assumed depth; the co-reactant by itself, from the clean face, goes on depositing its own metal", "525 to 600 °C": "unlimited growth, off the film's composition, with solid TaC favoured; the co-reactant by itself, from the clean face, goes on depositing its own metal", "625 to 650 °C": "unlimited growth, off the film's composition, with solid TaC favoured; the co-reactant by itself, from the clean face, goes on depositing its own metal; the precursor by itself deposits more if its residues can form TaC"}, "°C": [100, 150, 200, 250, 350, 400], "Ta in a cycle": [14, 18], "Al in a cycle": [17000, 170000, 1000000, 4600000, 7000000], "Ta from the precursor alone, with no sink for its carbon": [0, 0, 0.019, 0.0088, 0.028, 0.98], "the same if its residues can form solids": [0, 0, 0.019, 0.0088, 0.028, 0.17, 1.2], "Ta from the precursor alone, if its residues can form solids, and its carbon graphite, with no barrier": [0, 0, 0.03, 0.0088, 0.029, 0.24, 1.5], "atoms from Al(CH3CH(CH2)CH3)3 alone, in one dose after a long exposure of the clean face": [33, 17000, 170000, 1000000, 4600000, 7000000], "C left in broken ligands by its first dose": [0.018, 0, 0, 0.009], "at_50_°C_where_the_cycles_give_no_growth": {"left_on_each_nm2": {"H*": 14, "TaCl2*": 3.3, "Al(CH3CH(CH2)CH3)2Cl*": 0.5, "TaCl*": 0.23}, "most_limiting_step": "CH3CH(CH2)CH3* → CH3C(CH2)CH3* + H*, in the dose and purge of Al(CH3CH(CH2)CH3)3. Its barrier on the bare face is 0.95 eV. Made ten times faster both ways, it raises the growth a few cycles later from 0.08 to 0.16, the most of 15 tried that pile up no residue. Over the last 20 of 200 more cycles the mean growth is 0.17 with that haste, and 0.068 without."}}, "r²SCAN+rVV10": {"outcomes": {"50 °C": "no growth of Al3Ta", "75 °C": "no growth of Al3Ta; the co-reactant by itself, from the clean face, goes on depositing its own metal", "100 °C": "growth; the co-reactant by itself, from the clean face, goes on depositing its own metal", "125 °C": "growth, off the film's composition; the co-reactant by itself, from the clean face, goes on depositing its own metal", "150 to 250 °C": "the cycles deposit an excess of the co-reactant's metal, off the film's composition, with solid Al4C3 favoured; the co-reactant by itself, from the clean face, goes on depositing its own metal", "275 to 300 °C": "the cycles deposit an excess of the co-reactant's metal, off the film's composition; the co-reactant by itself, from the clean face, goes on depositing its own metal", "325 to 625 °C": "the cycles deposit an excess of the co-reactant's metal, off the film's composition; a dose converts or removes nearly all of the main solid within reach, so the amounts may depend on that assumed depth; the co-reactant by itself, from the clean face, goes on depositing its own metal", "650 °C": "the cycles deposit an excess of the co-reactant's metal, off the film's composition; a dose converts or removes nearly all of the main solid within reach, so the amounts may depend on that assumed depth; the co-reactant by itself, from the clean face, goes on depositing its own metal; the precursor by itself deposits more if its residues can form TaC"}, "°C": [100, 150, 200, 250, 350, 400], "Ta in a cycle": [3.2, 2.7, 7.0, 8.9], "Al in a cycle": [39000, 270000, 1400000, 3900000], "Ta from the precursor alone, with no sink for its carbon": [0, 0, 0.007, 0.024, 0.011, 0.0085, 0.026], "Ta from the precursor alone, if its residues can form solids, and its carbon graphite, with no barrier": [0, 0, 0.024, 0.014, 0.0086, 0.029], "atoms from Al(CH3CH(CH2)CH3)3 alone, in one dose after a long exposure of the clean face": [5.8, 200, 3700, 39000, 270000, 1400000, 3900000], "C left in broken ligands by its first dose": [0.012, 0, 0, 0], "at_75_°C_where_the_cycles_give_no_growth": {"most_limiting_step": "The face is still slowly filling with Cl, of which the doses remove less than they bring."}}, "optB88-vdW": {"outcomes": {"125 °C": "the cycles deposit an excess of the co-reactant's metal, off the film's composition; the co-reactant by itself, from the clean face, goes on depositing its own metal", "150 to 250 °C": "the cycles deposit an excess of the co-reactant's metal, off the film's composition, with solid Al4C3 favoured; the co-reactant by itself, from the clean face, goes on depositing its own metal", "275 to 350 °C": "the cycles deposit an excess of the co-reactant's metal, off the film's composition; a dose converts or removes nearly all of the main solid within reach, so the amounts may depend on that assumed depth; the co-reactant by itself, from the clean face, goes on depositing its own metal", "375 to 425 °C": "unlimited growth, off the film's composition, with solid TaC favoured; a dose converts or removes nearly all of the main solid within reach, so the amounts may depend on that assumed depth; the co-reactant by itself, from the clean face, goes on depositing its own metal", "450 to 650 °C": "the cycles deposit an excess of the co-reactant's metal, off the film's composition; a dose converts or removes nearly all of the main solid within reach, so the amounts may depend on that assumed depth; the co-reactant by itself, from the clean face, goes on depositing its own metal"}, "°C": [100, 150, 200, 250, 350, 400], "Ta in a cycle": [37], "Al in a cycle": [18000, 170000, 1100000, 5500000, 7100000], "Ta from the precursor alone, with no sink for its carbon": [0, 0, 0.021, 0.021, 0.053, 0.17, 0.57], "Ta from the precursor alone, if its residues can form solids, and its carbon graphite, with no barrier": [0, 0, 0.02, 0.021, 0.053, 0.58], "atoms from Al(CH3CH(CH2)CH3)3 alone, in one dose after a long exposure of the clean face": [34, 18000, 170000, 1100000, 5500000, 7100000], "C left in broken ligands by its first dose": [0.011, 0.01, 0.0088]}, "RPBE": {"outcomes": {"50 to 650 °C": "no growth of Al3Ta"}, "°C": [100, 150, 200, 250, 350, 400], "Ta in a cycle": [0, 0, 0, 0, 0, 0, 0], "Al in a cycle": [0, 0, 0, 0, 0, 0, 0], "Ta from the precursor alone, with no sink for its carbon": [0, 0, 0, 0, 0, 0, 0], "Ta from the precursor alone, if its residues can form solids, and its carbon graphite, with no barrier": [0, 0, 0, 0, 0, 0, 0], "C left in broken ligands by its first dose": [0, 0, 0, 0, 0, 0, 0], "at_400_°C_where_the_cycles_give_no_growth": {"left_on_each_nm2": {"Al*": 0.32}, "most_limiting_step": "Ta(CH3)3Cl2* → Ta(CH3)3Cl* + Cl*, in the dose and purge of Ta(CH3)3Cl2. Its barrier on the bare face is 0.60 eV. Made ten times faster both ways, it raises the growth a few cycles later from 1.4e-06 to 1.4e-05, the most of 25 tried that pile up no residue. Over the last 20 of 200 more cycles the mean growth is 1.4e-05 with that haste, and 1.4e-06 without."}}, "rev-vdW-DF2, if every adsorbate crowds every other": {"50 to 75 °C": "no growth of Al3Ta", "100 °C": "no growth of Al3Ta; the co-reactant by itself, from the clean face, goes on depositing its own metal", "125 °C": "the cycles deposit an excess of the co-reactant's metal; the co-reactant by itself, from the clean face, goes on depositing its own metal", "150 °C": "growth, off the film's composition; the co-reactant by itself, from the clean face, goes on depositing its own metal", "175 to 350 °C": "the cycles deposit an excess of the co-reactant's metal, off the film's composition; the co-reactant by itself, from the clean face, goes on depositing its own metal", "375 °C": "unlimited growth, off the film's composition; the co-reactant by itself, from the clean face, goes on depositing its own metal", "400 to 475 °C": "unlimited growth, off the film's composition; the co-reactant by itself, from the clean face, goes on depositing its own metal; the precursor by itself deposits more if its residues can form TaC", "500 to 600 °C": "unlimited growth, off the film's composition; the co-reactant by itself, from the clean face, goes on depositing its own metal", "625 to 650 °C": "unlimited growth, off the film's composition; the co-reactant by itself, from the clean face, goes on depositing its own metal; the precursor by itself deposits more if its residues can form TaC"}, "rev-vdW-DF2, if a metal atom can join or leave the film with one halogen, as at a kink": {"100 °C": "growth, off the film's composition; the co-reactant by itself, from the clean face, goes on depositing its own metal", "125 to 225 °C": "the cycles deposit an excess of the co-reactant's metal, off the film's composition, with solid Al4C3 favoured; the co-reactant by itself, from the clean face, goes on depositing its own metal", "250 to 275 °C": "the cycles deposit an excess of the co-reactant's metal, off the film's composition; the co-reactant by itself, from the clean face, goes on depositing its own metal", "300 to 425 °C": "the cycles deposit an excess of the co-reactant's metal, off the film's composition; a dose converts or removes nearly all of the main solid within reach, so the amounts may depend on that assumed depth; the co-reactant by itself, from the clean face, goes on depositing its own metal", "450 to 500 °C": "unlimited growth, off the film's composition, with solid TaC favoured; a dose converts or removes nearly all of the main solid within reach, so the amounts may depend on that assumed depth; the co-reactant by itself, from the clean face, goes on depositing its own metal", "525 to 600 °C": "unlimited growth, off the film's composition, with solid TaC favoured; the co-reactant by itself, from the clean face, goes on depositing its own metal", "625 to 650 °C": "unlimited growth, off the film's composition, with solid TaC favoured; the co-reactant by itself, from the clean face, goes on depositing its own metal; the precursor by itself deposits more if its residues can form TaC"}}, "one_simulated_cycle": {"about": "Cycle 74 of rev-vdW-DF2's simulation at 75 °C, on each nm². Only the largest amounts are given.", "doses": [{"dose": "Ta(CH3)3Cl2", "gases_given_off_less_taken_up": {"H2(g)": 0.82, "Ta(CH3)3Cl2(g)": -0.82}, "left_after_its_purge": {"H*": 14, "TaCl2*": 1.0, "Ta(CH3)Cl2*": 0.92, "Ta(CH3)Cl*": 0.46}, "change_in_solids": {"Al3Ta(s)": -0.082, "Ta2Al(s)": 0.041}}, {"dose": "Al(CH3CH(CH2)CH3)3", "gases_given_off_less_taken_up": {"Al(CH3CH(CH2)CH3)3(g)": -6.0, "H2(g)": 4.0, "Al(CH3CH(CH2)CH3)2(CH3)(g)": 2.5, "Al(CH3CH(CH2)CH3)2Cl(g)": 1.6, "CH3CH(CH3)CH3(g)": 0.0059}, "left_after_its_purge": {"H*": 15, "TaCl2*": 2.0, "CH3CH(CH2)CH3*": 0.53, "TaCl*": 0.087}, "change_in_solids": {"Al3Ta(s)": 0.65, "Ta2Al(s)": 0.086}}]}, "simulated_window_up_to_400_°C": {"rev-vdW-DF2": "none", "r²SCAN+rVV10": "none", "optB88-vdW": "none", "RPBE": "none", "agreement": "No functional has one.", "rev-vdW-DF2, if every adsorbate crowds every other": "none", "rev-vdW-DF2, if a metal atom can join or leave the film with one halogen, as at a kink": "none", "solids_within_a_cycle": "The model keeps such atoms on top, for another dose to remove, so a real film may be less pure, or that solid."}}